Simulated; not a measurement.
{"formula": "BaNi8As4", "space_group": "I4/m", "property": "electric field gradients and quadrupole couplings", "method": {"name": "r²SCAN", "program": "our DFT code", "known_error": "In our tests on 74 crystals, 83 quadrupole couplings of various elements lay typically 10% from the measured ones, and within 25% four times in five, though small ones can be far off."}, "notes": ["The gradients are for atoms at rest. Vzz is the tensor's principal value of largest size. A coupling is the size of eQVzz/h, for the isotope's tabulated quadrupole moment Q (Stone, IAEA, INDC(NDS)-0833, 2021). A site's number counts its element's sites in the structure's order."], "caution": "Some of these results are doubtful; see the notes after them.", "structure": {"cell": {"a": 10.197, "c": 3.7}, "sites": [["Ba", "2a", 0, 0, 0], ["Ni", "8h", 0.0138, 0.3743, 0], ["Ni", "8h", 0.2283, 0.6567, 0], ["As", "8h", 0.2335, 0.4217, 0]], "relaxed_in": "r²SCAN", "starting_structure": "a calculated one, made by putting other elements into a structure from the Materials Project or the Crystallography Open Database and relaxing it with the learned potential PET-OMat"}, "values": {"sites": {"Ba": {"Vzz_1e21_V_per_m2": 11.2, "asymmetry": 0.0, "isotope": "137Ba", "quadrupole_coupling_size_MHz": 63.7, "highest_NQR_line_MHz": 31.9}, "Ni1": {"Vzz_1e21_V_per_m2": -2.9, "asymmetry": 0.18, "isotope": "61Ni", "quadrupole_coupling_size_MHz": 11.3, "highest_NQR_line_MHz": 5.71}, "Ni2": {"Vzz_1e21_V_per_m2": 1.56, "asymmetry": 0.86, "isotope": "61Ni", "quadrupole_coupling_size_MHz": 6.1, "highest_NQR_line_MHz": 3.41}, "As": {"Vzz_1e21_V_per_m2": -4.81, "asymmetry": 0.89, "Vzz_axis": "at right angles to c", "isotope": "75As", "quadrupole_coupling_size_MHz": 36.1, "highest_NQR_line_MHz": 20.3}}}, "ground_state": {"method": "r²SCAN", "program": "our DFT code", "energy_above_hull_meV_per_atom": 18, "magnetic_order": "none"}, "notes_on_the_results": {"notes": ["By Löwdin's projections, As's p orbital along the axis of Vzz holds 1.31 electrons, and the two across it 1.28 each on average. These counts move charge from anions to cations, so they compare only between sites with like neighbours, and to about 0.03 electron. In our tests an imbalance of under 0.2 electron followed the gradient poorly.", "The gradient at Ni1 and Ni2 is less sure than the known error says. In our repeats of gradients over 0.3 × 10²¹ V/m² that passed our other checks, our DFT code's and VASP's sizes differed by over a quarter at 17 of 48 sites of Ni and 12 of 44 of Ir, against 4% of all others.", "At Ba, Ni1 and Ni2, a coarser mesh of k-points may change the gradient by up to a quarter, or by 0.04 × 10²¹ V/m² where it is small.", "Where the asymmetry is near 1, Vzz's sign and axis say little."]}, "run_times": {"this_property": ["Our DFT code, r²SCAN single point with electric field gradients, 2 runs (13 atoms): 17 s (648 k-points) and 20 s (1,029 k-points) on 16 vCPUs (AMD EPYC).", "Our DFT code, r²SCAN single point (13 atoms, 648 k-points): 28 s on 16 vCPUs (AMD EPYC).", "Together these used 17 vCPU-minutes."]}}